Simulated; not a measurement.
{"formula": "C10H12N2O5", "space_group": "P2_1", "property": "spin–orbit splittings at the band edges", "method": {"name": "r²SCAN with spin–orbit coupling", "program": "dft", "known_error": "In our tests on 11 semiconductors with no atom heavier than tellurium, r²SCAN's split-off energies were typically 5% under the measured ones (in Carrier and Wei, arXiv:cond-mat/0403409), while its gaps are usually too narrow, and its spin splittings have had only one test against measurement (Sakano et al., arXiv:1205.3005)."}, "notes": ["The bands, and so the gap, were made self-consistent with spin–orbit coupling, with no atom moved.", "Coordinates of k are in the reciprocal axes of the conventional cell.", "The remaining notes are on the crystal's structure and ground state.", "In a crystal of molecules, the gap in r²SCAN+rVV10 was typically 35 to 45% narrower than by G₀W₀ in our tests."], "values": {"r²SCAN_gap_without_the_coupling_eV": 4.13, "r²SCAN_gap_with_the_coupling_eV": 4.13, "valence_top_at": "near k = (0.42, 0, −0.08)", "conduction_bottom_at": "Γ", "valence_spin_splitting_meV": 0, "conduction_spin_splitting_meV": 0, "conduction_spin_splitting_coefficient_α_eV_Å": "under 0.05"}, "structure": {"cell": {"a": 8.416, "b": 7.417, "c": 8.69, "beta": 115}, "sites": [["C", "2a", 0.0499, 0, 0.2478], ["C", "2a", 0.0727, 0.2459, 0.4801], ["C", "2a", 0.089, 0.7195, 0.6702], ["C", "2a", 0.1948, 0.5908, 0.2627], ["C", "2a", 0.2148, 0.1433, 0.5075], ["C", "2a", 0.2322, 0.7812, 0.2281], ["C", "2a", 0.3303, 0.8076, 0.1149], ["C", "2a", 0.3386, 0.897, 0.3869], ["C", "2a", 0.3323, 0.1501, 0.0854], ["C", "2a", 0.4303, 0.9832, 0.1797], ["H", "2a", 0.0794, 0.3478, 0.5713], ["H", "2a", 0.122, 0.5926, 0.3412], ["H", "2a", 0.1171, 0.5211, 0.1438], ["H", "2a", 0.2051, 0.1648, 0.0899], ["H", "2a", 0.2366, 0.8166, -0.0179], ["H", "2a", 0.3162, 0.5167, 0.3306], ["H", "2a", 0.3389, 0.1518, 0.619], ["H", "2a", 0.3084, 0.134, 0.9519], ["H", "2a", 0.3967, 0.8242, 0.5073], ["H", "2a", 0.3982, 0.5518, 0.1094], ["H", "2a", 0.443, 0.4773, 0.8275], ["H", "2a", 0.4473, 0.7905, 0.8155], ["O", "2a", 0.0618, 0.8739, 0.1446], ["O", "2a", 0.2229, 0.809, 0.6967], ["O", "2a", 0.4276, 0.3095, 0.1554], ["O", "2a", 0.454, 0.6703, 0.1403], ["O", "2a", 0.4707, 0.9866, 0.3596], ["N", "2a", 0.0932, 0.5893, 0.7869], ["N", "2a", 0.2025, 0.0188, 0.3878]], "relaxed_in": "r²SCAN+rVV10", "starting_structure": "a measured one from the Crystallography Open Database"}, "ground_state": {"method": "r²SCAN+rVV10", "program": "dft", "energy_above_hull_meV_per_atom": 240, "magnetic_order": "none"}, "notes_on_the_results": {"notes": ["Without the coupling, neither edge is a threefold level that lies clear of the other bands, so no split-off energy is given.", "Spins at the valence edge: the band's two branches lie within 1 meV of each other. The edge lies 0.114 Å⁻¹ from the zone-boundary point k = (0.5, 0, 0), where time reversal makes them meet, and 2.3 meV higher than the band there. That is more than the splitting, so the edge has been moved by something else, and no linear coefficient describes it.", "Spins at the conduction edge: the band's two branches lie within 1 meV of each other. Near Γ they have no splitting that is linear in k, or one with a coefficient under 0.05 eV Å."]}, "run_times": {"this_property": ["r²SCAN single point, 2 runs (58 atoms): 13 s (3×3×3 k-mesh) and 29 s (100 k-points) on 16 vCPUs (Intel Xeon).", "r²SCAN single point with band energies, 3 runs (58 atoms, 3×3×3 k-mesh): from 20 s (bands at 10 k-points) to 64 s (bands at 74 k-points) on 16 vCPUs (Intel Xeon), summing to 2.2 min.", "r²SCAN+SOC single point with band energies (58 atoms, 3×3×3 k-mesh, with a search for the band edges over many further k-points): 2.1 min on 16 vCPUs (Intel Xeon).", "Together these used 79 vCPU-minutes."]}}